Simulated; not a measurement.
{"formula": "La6PtS5", "space_group": "C2/m", "property": "plasma frequency and Fermi velocity", "method": {"name": "r²SCAN+rVV10", "program": "The DFT code and BoltzTraP2 26.3.1", "known_error": "In our tests on 28 metals, its plasma frequencies missed the measured ones by 13% in the median and were mostly too high, most of all in the magnets Fe and FeSn, at 1.7 and 2.6 times the measured."}, "notes": ["BoltzTraP2 interpolated the bands from 1550 irreducible k-points. The sums over the Fermi surface are at 300 K, without spin–orbit coupling. The plasma frequency is Drude's, unscreened. All electrons are taken to have one mean free path λ, which isn't calculated. Correlations that make electrons heavier are left out."], "structure": {"cell": {"a": 7.247, "b": 12.512, "c": 7.229, "beta": 109.54}, "sites": [["La", "4i", 0.2512, 0, 0.7482], ["La", "8j", 0.2499, 0.3326, 0.7501], ["Pt", "2a", 0, 0, 0], ["S", "2d", 0, 0.5, 0.5], ["S", "4g", 0, 0.3338, 0], ["S", "4h", 0, 0.1683, 0.5]], "relaxed_in": "r²SCAN+rVV10", "starting_structure": "a calculated one from the Alexandria database"}, "values": {"plasma_frequency_eV": 1.87, "rms_fermi_velocity_1e5_m_per_s": 2.91, "resistivity_times_mean_free_path_1e-16_ohm_m2": 43.1, "lowest_plasma_frequency_eV": 1.74, "highest_plasma_frequency_eV": 2.03, "resistivity_times_mean_free_path_along_best_axis_1e-16_ohm_m2": 37.0, "resistivity_times_mean_free_path_along_worst_axis_1e-16_ohm_m2": 51.7}, "ground_state": {"method": "r²SCAN+rVV10", "program": "dft", "energy_above_hull_meV_per_atom": 21, "magnetic_order": "none"}, "notes_on_the_results": {"notes": ["The plasma frequency is 2.03 eV at 16° from the normal to the ab plane, 1.85 at 16° from a and 1.74 along b, with a root mean square of 1.87. On their own k-mesh, these sums have 0.41 states per eV and atom at the Fermi level.", "The resistivity times λ is 37.0 × 10⁻¹⁶ Ω m² at 13° from the normal to the ab plane, 43.1 at 13° from a and 51.7 along b, with a harmonic mean of 43.1."]}, "run_times": {"this_property": ["r²SCAN+rVV10 single point with band energies, 7 runs (12 atoms, 160 k-points): from 19 s (bands at 88 k-points) to 93 s (bands at 1,550 k-points) on 16 vCPUs (AMD EPYC), summing to 4.0 min.", "BoltzTraP2, band interpolation and Boltzmann transport, 4 runs (12 atoms, 6 bands): from 2 s (88 irreducible k-points) to 9 s (1,550 irreducible k-points) on 4 vCPUs (Intel Xeon), summing to 16 s.", "Together these used 66 vCPU-minutes."]}}